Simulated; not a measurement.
{"formula": "NaLuPo2", "space_group": "R-3m", "property": "Bader charges", "method": {"name": "r²SCAN+rVV10, with Bader's analysis of the density", "program": "our DFT code", "known_error": "In our tests on over 100 crystals, our DFT code's and VASP's mean charges of an element differed by 0.01 e in the median, and by about 0.3 e at most, in perchlorates, where our DFT code's match a calculation with all the electrons."}, "notes": ["A Bader charge is not an oxidation state: in a salt it's usually smaller, and in an alloy it also counts how the atoms share the space.", "Our own script averages the atoms' charges, and gives any maximum of the density on a bond between two like atoms of a non-metal or metalloid to those atoms.", "The values leave out spin–orbit coupling.", "The remaining notes are on the crystal's structure and ground state.", "Nearly all the compounds of Po from which the hull is built are copies of like elements' compounds, so a missing competing phase is likelier than usual.", "Without spin–orbit coupling, the gap in r²SCAN+rVV10 of a compound of Pb, Bi or Po can be far wider than the real one, as it is in PbTe and Bi₂Te₃.", "With spin–orbit coupling a gap in r²SCAN+rVV10 is usually too narrow, so it needn't be nearer the real one than the gap without."], "values": {"mean_charges_e": {"Na": 0.85, "Lu": 1.76, "Po": -1.3}, "mean_basin_volumes_Å3": {"Na": 10.3, "Lu": 16.8, "Po": 51.1}}, "structure": {"cell": {"a": 4.433, "c": 22.802}, "sites": [["Na", "3a", 0, 0, 0], ["Lu", "3b", 0, 0, 0.5], ["Po", "6c", 0, 0, 0.2444]], "relaxed_in": "r²SCAN+rVV10", "starting_structure": "a guess, made by putting other elements into another crystal's structure, with its cell estimated from like compounds, by learned potentials and a fit to DFT's volumes"}, "ground_state": {"method": "r²SCAN+rVV10", "program": "our DFT code", "energy_above_hull_meV_per_atom": 0, "magnetic_order": "none"}, "run_times": {"this_property": ["Our DFT code, r²SCAN+rVV10 single point with Bader charges (4 atoms, 338 k-points): 24 s on 4 vCPUs (Intel Xeon)."]}}